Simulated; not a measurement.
{"formula": "BaIn2O4", "space_group": "Pnma", "property": "refractive index and optical absorption", "method": {"name": "r²SCAN by independent particles, moved to HSE06's gap, without excitons, local fields, phonons or spin–orbit coupling", "program": "dft", "known_error": "In our tests on 54 crystals with direct gaps over 1.2 eV, it missed the refractive index measured below the gap by 3% on average, while Abbe numbers were about a quarter too high, and absorption near the edge was often only half the measured."}, "notes": ["The onsets share the error of HSE06's gap. In our tests on 31 oxides and halides of Zn, Cd, Ga, In, Ge, Sn or Sb, HSE06's gap was nearly always narrower than the measured one, by 0.55 eV on average.", "The remaining notes are on the crystal's structure and ground state.", "The gap in r²SCAN is typically 20 to 30% too narrow, by our tests."], "structure": {"cell": {"a": 10.158, "b": 3.328, "c": 11.761}, "sites": [["Ba", "4c", 0.2451, 0.25, 0.1514], ["In", "4c", 0.0701, 0.25, 0.3906], ["In", "4c", 0.0793, 0.25, 0.8937], ["O", "4c", 0.0716, 0.25, 0.5744], ["O", "4c", 0.2934, 0.25, 0.8471], ["O", "4c", 0.3857, 0.25, 0.5153], ["O", "4c", 0.4786, 0.25, 0.2825]], "relaxed_in": "r²SCAN", "starting_structure": "a calculated one from the Alexandria database"}, "values": {"refractive_index_at_long_wavelengths": 2.03, "electronic_permittivity": 4.1, "refractive_index_at_589_nm": 2.08, "refractive_index_at_589_nm_by_polarisation": {"along a": 2.07, "along b": 2.1, "along c": 2.06}, "birefringence_at_long_wavelengths": 0.043, "birefringence_at_589_nm": 0.045, "abbe_number": 27, "onset_of_direct_absorption_at_1_per_μm_eV": 3.63, "onset_above_band_gap_eV": 0.27, "onset_of_direct_absorption_at_10_per_μm_eV": 4.46, "direct_absorption_at_589_nm_per_μm": 0, "efficiency_of_an_ideal_solar_cell_0.5_μm_thick_by_direct_absorption_percent": 0.8}, "ground_state": {"method": "r²SCAN", "program": "dft", "energy_above_hull_meV_per_atom": 0, "magnetic_order": "none"}, "notes_on_the_results": {"notes": ["Every transition is moved up by 0.92 eV, which makes the least direct gap 3.49 eV, as in HSE06. The band gap in HSE06 is 3.36 eV, and without phonons nothing is absorbed between the two.", "The transition across r²SCAN's least direct gap, at Γ, is allowed: its Kane energy 2|p|²/m is 1.35 eV, as a mean over polarisations (4.1 along a, 0.00 along b and 0.00 along c).", "Some polarisation reaches 1 per μm at 3.51 eV, and at 4.00 eV all of them do, a spread of 0.50 eV. By axis, it is first reached at 3.51 eV along a, 4.00 eV along b and 3.74 eV along c.", "Up to 10 eV, the mean ε₂, smoothed, has a peak of 4.7 at 9.0 eV."]}, "run_times": {"this_property": ["HSE06 single point with band energies (28 atoms, 24 k-points, bands at 6 k-points): 68 s on 16 vCPUs (AMD EPYC).", "r²SCAN single point with independent-particle optics, 2 runs (28 atoms, 60 k-points): 61 s (1 k-point for the optics, 65 empty bands) and 21 min (105 empty bands) on 4 vCPUs (AMD EPYC).", "Together these used 1.8 vCPU-hours."]}}